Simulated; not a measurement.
{"formula": "Dy2Sn2O7", "space_group": "Fd-3m", "property": "orbital make-up of the electronic states", "method": {"name": "r²SCAN, with Löwdin's projections of the states", "program": "our DFT code", "known_error": "In our tests on 61 crystals, our DFT code and VASP agreed within 0.05 eV on a centre and 1 point on a share nine times in ten, but another choice of orbitals often changes a share by 10 to 60% of itself, and typically moves a centre by 0.1 eV, or by 0.3 for an early metal's d and 0.7 for a metal's p."}, "notes": ["Our DFT code projects the states on free atoms' orbitals, made orthogonal by Löwdin's method, and our own script averages over energy, so counts and shares are approximate.", "A shell's centre is the mean energy of the middle 80% of its filled states, over all its element's atoms, and its marks are the means around their 10% and 90% points. Its count includes its share of the bonds, so a formally empty shell has one too.", "What a shell has below the lowest energy that is counted, as in the 2s bands of N, O and F, is left out, so its count can be short.", "Energies are from the valence-band top, and states are counted down to −12 eV, or −17 for Sn 5s. A shell may have gaps between its marks, so its centre is a mean and needn't be a level. Weight in a distant band can pull a mark far out, and the centre too.", "The shares of the highest filled and the lowest empty state are means over any states that are degenerate with them. Those within 0.3 eV can differ, since a flatter band nearby can outweigh that state.", "The d shell of Dy is wide enough to take in part of the neighbours' states, so its weight in the filled states can be too high.", "These states are calculated without spin–orbit coupling, which would split Sn 5p.", "The remaining notes are on the crystal's structure and ground state.", "Dy is calculated as trivalent, with its 4f electrons held in the core, so their moment and levels are left out. Its PAW file is pslibrary's, regenerated with an added f projector that was set by agreement with VASP.", "The gap in r²SCAN is usually too narrow, but the 4f levels that are left out, above all Pr's and Tb's, can really lie inside a wide gap, and make the real one narrower still.", "The ground state's values with spin–orbit coupling are our DFT code's without it, plus the changes that VASP finds in r²SCAN, since our DFT code can't add it with our PAW files that hold 4f electrons in the core."], "caution": "Some of these results are doubtful; see the notes after them.", "structure": {"origin_choice": 2, "cell": {"a": 10.385}, "sites": [["Dy", "16c", 0, 0, 0], ["Sn", "16d", 0.5, 0.5, 0.5], ["O", "8a", 0.125, 0.125, 0.125], ["O", "48f", 0.4119, 0.125, 0.125]], "relaxed_in": "r²SCAN", "starting_structure": "a calculated one from the Materials Project"}, "values": {"filled_shells": {"Dy 5d": {"electrons_per_atom": 1.1, "centre_eV": -2.5, "lower_mark_eV": -4.2, "upper_mark_eV": -1.1}, "Sn 5s": {"electrons_per_atom": 0.6, "centre_eV": -6.16, "lower_mark_eV": -8.4, "upper_mark_eV": -3.8}, "Sn 5p": {"electrons_per_atom": 0.9, "centre_eV": -3.63, "lower_mark_eV": -5.0, "upper_mark_eV": -1.7}, "O 2p": {"electrons_per_atom": 5.0, "centre_eV": -2.09, "lower_mark_eV": -4.7, "upper_mark_eV": -0.5}}, "shares_within_0.3_eV_of_the_valence_band_top_percent": {"O 2p": 96, "Dy 5d": 1, "the rest": 3}, "shares_within_0.3_eV_of_the_conduction_band_bottom_percent": {"Sn 5s": 33, "O 2p": 17, "Dy 5d": 1, "Sn 5p": 1, "the rest": 48}, "shares_of_the_highest_filled_state_percent": {"O 2p": 96, "Dy 5d": 1, "the rest": 2}, "shares_of_the_lowest_empty_state_percent": {"Sn 5s": 33, "O 2p": 14, "Dy 5d": 1, "the rest": 52}}, "ground_state": {"method": "r²SCAN", "program": "our DFT code", "energy_above_hull_meV_per_atom": 0, "magnetic_order_without_4f_moments": "none"}, "notes_on_the_results": {"notes": ["The rest of the states lies in shells that aren't named, such as most elements' outer s, or in no orbital, as between the atoms. At the conduction-band bottom it is so large that the named shells are a poor description. Most metals' empty p shells aren't projected on, so their neighbours' counts and shares take in part of that weight."]}, "run_times": {"this_property": ["Our DFT code, r²SCAN single point with density of states (22 atoms, 5×5×5 k-mesh, 10×10×10 k-mesh for the density of states): 17 s on 16 vCPUs (AMD EPYC)."]}}